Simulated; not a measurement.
{"formula": "BaSn6Bi2", "space_group": "C2/m", "property": "optical response and colour of a metal", "method": {"name": "r²SCAN+rVV10", "program": "dft", "known_error": "In our tests on 21 metals, its reflectance near 633 nm missed the measured one by 4 percentage points in the median, but by 19 to 28 in copper, TiN and AuAl₂, and in an earlier test by 38 in VN."}, "notes": ["The spectrum is that of independent particles, without local fields or spin–orbit coupling. The free electrons' damping isn't calculated, but taken as 0.1 eV. The transitions between bands are smeared by 0.1 eV, and their lifetimes, which would smooth peaks and dips, are left out.", "A reflectance is a flat surface's at normal incidence, and the colour is that of its mirror reflection in daylight. They and ε are means over polarisations. The film is free-standing and has that mean ε, and the sunlight is AM1.5G. The sphere is far smaller than the wavelength, and a value for a range is a mean over photon energy.", "The lowest plasmon is taken as the first energy at which ε₁ rises through zero with an ε₂ under 2, or under 5 if that zero is sharp. The strongest peak of energy loss can lie far higher. Over 8 eV ε₁ often grazes zero, so the plasmon can be many eV wide, and another zero could have counted. Its energy hasn't been tested against measurement."], "values": {"unscreened_plasma_energy_of_free_electrons_eV": 3.39, "least_unscreened_plasma_energy_over_polarisations_eV": 2.32, "polarisation_of_plasmon_and_onset": "in the direction in which the crystal conducts best", "lowest_plasmon_eV": 12.44, "interband_onset_eV": null, "reflectance_percent": {"450 nm": 66, "550 nm": 66, "633 nm": 66, "650 nm": 66}, "permittivity_at_633_nm": {"ε1": -7.1, "ε2": 33}, "interband_ε2": {"0.5 eV": 56, "0.75 eV": 46, "1 eV": 48, "1.25 eV": 48, "1.5 eV": 40, "2 eV": 32, "3 eV": 15, "5 eV": 5.0}, "plasmonic_quality_−ε1/ε2_at_633_nm": 0.21, "colour_CIELAB": {"L*": 85, "a*": 0, "b*": 0, "C*": 0}, "sunlight_absorbed_by_an_opaque_piece_percent": 35, "daylight_through_a_10_nm_film_percent": 14, "width_of_hyperbolic_range_eV": 0.0, "absorption_of_a_small_sphere_in_water_um2_per_um3": {"400 to 700 nm": 11, "700 to 1350 nm": 3.1}, "mean_interband_ε2_from_800_to_2500_nm": 47}, "structure": {"cell": {"a": 7.977, "b": 10.845, "c": 6.711, "beta": 103.07}, "sites": [["Ba", "2a", 0, 0, 0], ["Sn", "4h", 0, 0.1375, 0.5], ["Sn", "8j", 0.1784, 0.2821, 0.2152], ["Bi", "4i", 0.4586, 0, 0.2693]], "relaxed_in": "r²SCAN+rVV10", "starting_structure": "a calculated one from the Alexandria database"}, "ground_state": {"method": "r²SCAN+rVV10", "program": "dft", "energy_above_hull_meV_per_atom": 71, "magnetic_order": "none"}, "notes_on_the_results": {"notes": ["The free electrons' plasma energy is 3.39 eV (4.1 at 19° from c, 3.5 at 32° from a and 2.3 along b). The plasmon is given for light polarised in the direction in which the crystal conducts best. That polarisation's ε₁ first rises through zero at 0.80 eV, but with an ε₂ of 50 that is too damped to count as a plasmon. The lowest zero that is sharp, or has little loss, is the plasmon at 12.44 eV.", "For light polarised in the direction in which the crystal conducts best, the ε₂ of the transitions between bands is already over 1 at 0.3 eV, the lowest energy that is looked at, so no onset is given. A clear window, in which it stays under 1 just above the plasmon, is looked for only where the plasmon lies under 5 eV.", "At 633 nm, by axis, ε is −14 + 29i nearly perpendicular to the bc plane, −8.4 + 34i at 5° from c and 1.1 + 38i along b. Depending on the polarisation, the reflectance runs from 63 to 69%, a contrast of 6 points.", "The absorption of a small sphere of it in water has no strong, clear peak between 0.5 and 5 eV, but rises to 89 μm² per μm³ by 5 eV. The sphere's plasmon needs ε₁ near −3.5 and a small ε₂.", "From 0.93 eV to 2.05 eV, ε₁ is negative for one polarisation and positive for another, and that is the widest of several such stretches. But to count as hyperbolic it has to be larger in size than ε₂ in both, and no such range is 0.05 eV wide. Within that stretch it comes nearest at 1.52 eV, where ε is −11 + 37i at 36° from c and 14 + 41i along b."]}, "run_times": {"this_property": ["r²SCAN+rVV10 single point with independent-particle optics (9 atoms, 240 k-points, 120-point k-mesh for the optics, 144 bands, k·p interpolation between the k-points): 51 s on 16 vCPUs (AMD EPYC)."]}}